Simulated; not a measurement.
{"formula": "YbAuAl", "space_group": "Pnma", "property": "electric field gradients and quadrupole couplings", "method": {"name": "r²SCAN", "program": "dft", "known_error": "These runs use's own PAW data, which differ from the ground state's."}, "notes": ["The gradients are for atoms at rest. Vzz is the tensor's principal value of largest size. A coupling is the size of eQVzz/h, for the isotope's tabulated quadrupole moment Q (Stone, IAEA, INDC(NDS)-0833, 2021).", "Spin–orbit coupling is left out, which can move the gradients at and beside Yb and Au. In our tests it moved some heavy elements' by next to nothing, and Bi's in Bi₂Se₃ by over half.", "The remaining notes are on the crystal's structure and ground state.", "r²SCAN binds trivalent Yb too weakly, by about 0.6 eV for each Yb atom beyond its usual error, and divalent YbCl₂ by 0.4, in our tests against measurement. It also puts Yb's filled 4f levels too high, which narrows the gap of a compound of divalent Yb or closes it."], "caution": "Some of these results are doubtful; see the notes after them.", "structure": {"cell": {"a": 7.176, "b": 4.475, "c": 7.706}, "sites": [["Yb", "4c", 0.0145, 0.25, 0.1871], ["Au", "4c", 0.2872, 0.25, 0.892], ["Al", "4c", 0.1598, 0.25, 0.5702]], "relaxed_in": "r²SCAN", "starting_structure": "a calculated one from the Materials Project"}, "values": {"sites": {"Yb": {"Vzz_1e21_V_per_m2": null}, "Au": {"Vzz_1e21_V_per_m2": 20.1, "asymmetry": 0.54, "Vzz_axis": "at 78° to its shortest bond (to Al)", "isotope": "197Au", "quadrupole_coupling_size_MHz": 266, "highest_NQR_line_MHz": 139}, "Al": {"Vzz_1e21_V_per_m2": 1.25, "asymmetry": 0.61, "isotope": "27Al", "quadrupole_coupling_size_MHz": 4.43, "highest_NQR_line_MHz": 1.25}}}, "ground_state": {"method": "r²SCAN", "program": "dft", "energy_above_hull_meV_per_atom": 0, "magnetic_order": "none"}, "notes_on_the_results": {"notes": ["In 10²¹ V/m², Vzz comes out as +9.88 (asymmetry 0.19) at Yb. That isn't given as a value, since the f shell may be partly filled, and this calculation can't be relied on for which of its orbitals are filled.", "By Löwdin's projections in the DFT code, Au's d orbitals hold 9.52 electrons, and dxy + dx²−y² − (dxz + dyz)/2 − dz² is −0.01, with z along the axis of Vzz. These counts move charge from anions to cations, so they compare only between sites with like neighbours, and to about 0.03 electron. A positive imbalance makes Vzz more positive, but uneven p orbitals, which aren't counted, often outweigh it.", "The gradient at Au is less sure than the known error says. Those of linear gold(I) were 11 to 38% too small, and those of square-planar gold(III) up to 1.9 mm/s off, most of all where the measured one is near zero.", "At Al, a coarser mesh of k-points may change the gradient by up to a quarter, or by 0.04 × 10²¹ V/m² where it is small.", "The remaining notes are on the crystal's structure and ground state.", "Learned potentials relaxed some other structures of this formula and put them higher, and DFT didn't calculate them, so one may still be lower.", "Spin–orbit coupling takes the ground state's density of states at the Fermi level from 0.76 to 1.66 per eV per atom. So large a change may come from a sharp peak, and is then unreliable."]}, "run_times": {"this_property": ["r²SCAN single point with electric field gradients (12 atoms, 720 k-points): 82 s on 4 vCPUs (Intel Xeon).", "r²SCAN single point with electric field gradients on a coarser k-mesh as a check (12 atoms, 360 k-points): 57 s on 4 vCPUs (Intel Xeon).", "r²SCAN single point (12 atoms, 360 k-points): 27 s on 16 vCPUs (AMD EPYC).", "Together these used 16 vCPU-minutes."]}}